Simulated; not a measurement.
{"material": "amorphous Ta₆₂Al₂₇Ba₁₁ oxide", "nominal_atomic_percent": {"Al": 8.81, "Ba": 3.59, "O": 67.37, "Ta": 20.23}, "how_its_cells_were_made": "The learned potential PET-MAD-S 1.6 cooled 6 melts of about 103 atoms (starting temperature 4000 to 4400 K) at 88 to 96 K/ps, with its pressure corrected to DFT's, to 45% of their starting temperature, and then to 300 K in a few ps. VASP, in r²SCAN+rVV10 without spin, then relaxed each glass's atoms and volume at 0 K. Springs kept the hot anions from pairing. So fast a quench leaves more disorder than a real glass has, and the composition may really crystallise or unmix.", "cell": "Number 2 of 6. One cell's values scatter about the glass's.", "atoms_in_the_cell": {"Al": 9, "Ba": 3, "O": 69, "Ta": 21}, "structure": {"method": "A learned potential's quench, last relaxed in r²SCAN+rVV10 by our DFT code.", "cubic_cell_side_angstrom": 11.376, "positions_angstrom": {"Al": [[2.05, 2.76, 3.04], [6.25, 2.22, 8.37], [2.86, 5.51, 6.72], [10.49, 9.93, 1.81], [0.77, 7.62, 5.97], [2.76, 0.43, 9.93], [3.95, 7.6, 5.73], [2.92, 8.29, 1.12], [8.83, 3.15, 6.41]], "Ba": [[3.29, 4.64, 0.24], [9.01, 1.25, 9.74], [4.9, 0.53, 4.77]], "O": [[9.8, 11.12, 7.9], [1.72, 9.02, 0.07], [8.71, 4.93, 6.07], [7.77, 0.99, 3.1], [9.04, 10.29, 2.66], [7.77, 5.6, 8.75], [4.33, 2.5, 0.81], [7.75, 2.82, 7.72], [5.55, 0.22, 1.87], [2.47, 8.45, 6.1], [8.21, 4.69, 3.46], [7.49, 6.52, 11.34], [6.91, 10.2, 4.01], [2.98, 2.16, 9.62], [8.77, 2.41, 4.78], [11.01, 8.23, 1.81], [2.25, 0.34, 0.2], [4.29, 6.64, 7.29], [3.32, 6.12, 5.07], [7.19, 6.93, 6.59], [0.9, 2.74, 4.38], [5.21, 4.01, 8.43], [4.39, 7.62, 0.44], [3.17, 4.07, 3.16], [0.44, 10.88, 2.38], [3.17, 9.59, 2.27], [1.82, 0.21, 5.72], [4.03, 10.32, 7.14], [8.88, 9.68, 5.67], [8.8, 8.16, 8.23], [9.36, 4.2, 11.09], [5.49, 6.51, 9.63], [6.22, 9.11, 9.73], [5.5, 2.91, 4.25], [1.25, 6.22, 7.04], [2.17, 6.81, 1.74], [7.85, 7.42, 4.26], [5.23, 8.35, 4.91], [6.72, 0.41, 8.51], [10.49, 0.48, 5.18], [7.39, 0.58, 5.91], [4.75, 1.73, 7.43], [0.62, 7.02, 4.33], [2.78, 1.15, 3.08], [10.21, 7.05, 10.88], [4.33, 11.05, 9.79], [6.78, 8.97, 1.06], [6.48, 9.46, 7.02], [2.58, 4.71, 8.45], [7.63, 0.29, 0.41], [7.01, 2.99, 1.52], [1.71, 2.2, 7.21], [0.68, 4.43, 10.48], [6.3, 2.25, 10.18], [11.05, 1.89, 11.01], [9.89, 2.73, 2.02], [10.37, 9.99, 0.04], [10.27, 5.64, 8.63], [0.35, 9.38, 6.48], [1.37, 6.99, 9.87], [1.82, 10.99, 8.65], [10.52, 2.77, 6.79], [10.35, 7.32, 6.35], [11.19, 8.98, 8.95], [5.96, 4.92, 6.02], [1.37, 3.03, 1.47], [3.44, 3.91, 6.15], [5.69, 5.66, 3.61], [11.11, 5.2, 1.87]], "Ta": [[11.13, 3.38, 0.59], [4.48, 4.4, 4.47], [7.23, 5.71, 4.71], [5.54, 10.42, 8.48], [8.92, 5.8, 10.37], [0.48, 6.73, 2.52], [6.05, 7.81, 11.04], [0.87, 5.55, 8.97], [8.6, 0.17, 4.72], [8.32, 2.87, 2.92], [0.38, 1.75, 5.82], [2.13, 10.28, 6.96], [3.3, 2.84, 7.92], [5.93, 1.76, 0.58], [9.98, 9.46, 7.36], [9.02, 6.47, 7.29], [2.2, 11.16, 1.93], [6.99, 8.83, 5.34], [7.23, 10.62, 1.87], [0.03, 8.6, 10.71], [5.86, 5.68, 7.97]]}}, "density": {"method": "The volume that VASP's r²SCAN+rVV10 gave after the learned potential's quench.", "known_error": "It was 4% from the measured density (root mean square) in 45 oxide glasses and dense films.", "g_per_cm3": 6.27}, "thermal_conductivity": {"method": "Calculated by the harmonic theory of Allen and Feldman, in r²SCAN+rVV10 without spin, by our plane-wave PAW DFT code. That relaxed the cell's atoms again at its volume, to 0.003 eV/Å, and found its force constants by perturbation theory, at 500 eV and Γ. They were interpolated to 4×4×4 wavevectors, with the long-ranged forces of the Born charges. A mode's diffusivity sums its couplings to the others by the heat flux, and we gave that sum's delta function a Gaussian's standard deviation of 1.1 meV, which is four spacings of the lower half of the modes. The modes have Bose–Einstein statistics, and the structure is frozen at every temperature. Anharmonicity, the long free paths of sound waves, any electrons' heat and a film's interfaces are left out.", "known_error": "It usually reads low, and it failed its check on films. For about 55 bulk oxide glasses at room temperature, it gave a median 0.8 of the measured value, and 0.65 to 1.1 for eight in ten. About a quarter of those were measured as diffusivities, which we multiplied by our own heat capacities. For 19 oxide and nitride films the median was 0.8 too, but that range was 0.5 to 1.6, and it predicted the changes between one laboratory's films no better than assuming none. In–Zn and In–Ga–Zn oxides read 0.45 to 0.75, and no oxide of Hf or Zr could be checked. Other temperatures are nearly unchecked, and the cold values can be much lower still, as Si₃N₄'s was at 100 K.", "at_300_k_w_per_m_k": 0.558, "along_x_y_and_z_at_300_k_w_per_m_k": [0.627, 0.555, 0.493], "by_temperature_w_per_m_k": {"100 K": 0.299, "150 K": 0.397, "200 K": 0.466, "250 K": 0.519, "300 K": 0.558, "400 K": 0.613, "500 K": 0.645, "600 K": 0.666}}, "dielectric_response": {"method": "Perturbation theory in r²SCAN+rVV10 by our DFT code, on a shifted 2×2×2 mesh, with the ions' part from the harmonic modes at Γ. One soft mode can dominate that part in a cell.", "known_error": "These weren't themselves checked against measurements. In 356 oxide cells both constants were a median 2% above those of a method in VASP, whose static constant erred by about 25% against measured oxides. That one was 1.6 to 1.8 times too high for five of nine films with much La or Zr, and only 0.4 to 0.6 of the four highest measured constants, those of Nb₂O₅, SrTa₂O₆, LaLuO₃ and a bismuth borate.", "electronic_dielectric_constant": 3.53, "static_dielectric_constant": 12.7, "mean_born_charges_e": {"Al": 3.15, "Ba": 2.9, "O": -2.16, "Ta": 5.33}}, "run_times": ["r²SCAN+rVV10 relaxation, perturbation theory with a field and Allen–Feldman sums in our DFT code (102 atoms): 669 s on 16 vCPUs (Intel Xeon)."]}